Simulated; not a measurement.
{"reaction": "GaH2(NH2) → GaH + NH3", "what": "Reductive elimination of H–NH2 from amidodihydridogallium, in the gas", "ligands": {"NH2": "amido"}, "about": "Each species is calculated as one uncharged molecule in vacuum, in its lowest form found, whatever its form in a real solid, liquid or vapour. Molecules are chosen to fill series, and some have never been made.", "series": ["Reductive elimination of H–NH2 from MH2(NH2), in the gas", "Reductive elimination of H–X from GaH2X, in the gas"], "method": {"program": "The DFT code, in Gaussian basis sets, with all electrons and scalar relativity (X2C).", "structures": "Shapes, conformers and spins were searched with the learned potential OrbMol-v2. The lowest few of each spin were then relaxed in PBE0-D3(BJ), which also gave the harmonic vibrations. That used x2c-TZVPPall on C and H, and the energies' basis on other atoms.", "energies": "Single points on those structures, each with a search for lower electronic states, in x2c-TZVPPall (quadruple zeta from K on) with added diffuse functions, and with no counterpoise correction. Open shells are unrestricted, and so is a singlet where that lowers it. Each species has the spin that is lowest in ωB97M-V, which is the main method. ωB97M(2) is a double hybrid.", "CCSD(T)": "On restricted Hartree–Fock orbitals, in x2c-TZVPPall, plus MP2's change on going to x2c-QZVPPall with added diffuse functions. Hf to Hg instead have cc-pwCVTZ-PP and cc-pwCVQZ-PP, with core potentials. The valence is correlated, with any shells just under it, and the rest is frozen. It isn't extrapolated to a complete basis.", "thermal_terms": "An ideal gas at 1 bar, of rigid rotors with PBE0-D3(BJ)'s unscaled harmonic vibrations. The entropy of modes under about 100 cm⁻¹ is damped by Grimme's formula. Only one conformer counts, so entropies and free energies of floppy molecules are rough. All the methods share these terms, and the spin–orbit shift.", "charges_and_bond_orders": "Intrinsic charges and spin populations come from the DFT code's own form of intrinsic atomic orbitals, and bond orders are Wiberg–Mayer indices in similar orbitals.", "spin_orbit_coupling": "Only degenerate radicals' first-order lowering is counted, from their PBE0 orbitals, or for a free atom from the DFT code's built-in PBE atom."}, "check_against_measurements": "This reaction counts as unchecked, as the check had too few cases like it. On 16 measured enthalpies of reductive elimination (of H2, CH4, SiH4 or a halogen, mostly from groups 13 and 14), ωB97M-V is off by a mean of 11 kJ/mol (3.7%), and passes the marks that were set beforehand.", "check_of_the_search": "Of 139 random reactions that were searched again, with 2.5 times the effort and other random starts, 0 of 263 species and 2 of 32 saddles came out over 4 kJ/mol lower. The largest fall in a barrier was 41 kJ/mol (13%). The reaction enthalpies moved by a mean of 0.1 kJ/mol (0.04%). That leaves out 1 whose repeat hadn't ended.", "products_less_reactants": {"enthalpy_at_298_K_kJ_per_mol": {"ωB97M-V": 107.4, "PBE0-D3(BJ)": 114.1, "r²SCAN-D4": 130.2, "ωB97M(2)": 116.8, "CCSD(T)": 109.8}, "agreement": "The 5 values agree on its sign. They span 23 kJ/mol, or 21% of ωB97M-V's.", "its_parts_kJ_per_mol": {"ωB97M-V electronic energy": 104.3, "spin–orbit shift": 0.0, "PBE0-D3(BJ) zero-point energy": -2.2, "heating to 298 K": 5.3}, "PBE0-D3(BJ)_entropy_at_298_K_J_per_mol_K": 128, "ωB97M-V_Gibbs_energy_at_1_bar_kJ_per_mol": {"298 K": 69, "500 K": 43, "700 K": 19}, "D3(BJ)_dispersion's_part_of_PBE0's_value_kJ_per_mol": 3.1}, "barrier": {"path": "One step, in the reactant's spin, in which a hydrogen moves from the centre to the ligand, which leaves. No other mechanism was searched, and one may be faster.", "search": "It's the lowest found in 16 tries with the learned potential OrbMol-v2, refined in PBE0-D3(BJ). It was followed downhill to both sides in PBE0-D3(BJ) too.", "check_against_measurements": "This reaction counts as unchecked, as the check had too few cases like it. A check on 9 measured activation energies (of β-hydride elimination from alkyls of B, Al and Ga, and of the decay of SiH4, Si2H6 and GeH4) missed its marks, as only 5 gave a saddle in PBE0. With ωB97M-V added for such saddles, 9 of the same cases give one, and ωB97M-V is off by a mean of 10 kJ/mol (6.3%), and most on Si2H6, whose saddle lies under its products. Its changes between like molecules are 83% off, and too few are clear for a verdict.", "from_the_separate_reactants_to_the_saddle_without_tunnelling": {"enthalpy_at_298_K_kJ_per_mol": {"ωB97M-V": 264.2, "PBE0-D3(BJ)": 250.2, "r²SCAN-D4": 243.4, "ωB97M(2)": 269.3, "CCSD(T)": 257.9}, "agreement": "The 5 values agree on its sign. They span 26 kJ/mol, or 10% of ωB97M-V's.", "its_parts_kJ_per_mol": {"ωB97M-V electronic energy": 272.0, "spin–orbit shift": 0.0, "PBE0-D3(BJ) zero-point energy": -7.2, "heating to 298 K": -0.5}, "PBE0-D3(BJ)_entropy_at_298_K_J_per_mol_K": 10, "ωB97M-V_Gibbs_energy_at_1_bar_kJ_per_mol": {"298 K": 261, "500 K": 260, "700 K": 258}, "D3(BJ)_dispersion's_part_of_PBE0's_value_kJ_per_mol": -0.1}, "saddle_in_PBE0-D3(BJ)": {"imaginary_wavenumber_cm⁻¹": 1459, "breaking": [{"bond": "Ga–H", "length_Å": 1.641, "order": 0.66}, {"bond": "Ga–N", "length_Å": 2.005, "order": 0.91}], "forming": [{"bond": "N–H", "length_Å": 1.503, "order": 0.3}], "moving_hydrogen's_intrinsic_charge_e": 0.1, "centre's_intrinsic_charge_e": 0.32, "atoms_Å": "Ga 0.000 0.000 0.000; H -1.314 -0.726 0.664; H 0.743 1.390 -0.032; N -1.970 0.313 -0.202; H -2.568 1.115 -0.012; H -2.507 -0.398 -0.681"}}, "rates": {"method": "Transition-state theory for this one path, with no tunnelling or recrossing. It's capped where the step or its reverse would outrun the collisions of hard spheres 5 Å across. It's the forward rate alone, in the high-pressure limit, so a small molecule at a reactor's pressure can be far slower, and a surface far faster. The rates aren't checked against measurements, and an error of 10 kJ/mol changes one 8-fold at 300 °C. The methods share their entropies, whose error can be tenfold too, and isn't in the spread.", "200 °C": {"log10_of_the_rate_per_s": {"ωB97M-V": -15.7, "PBE0-D3(BJ)": -14.1, "r²SCAN-D4": -13.4, "ωB97M(2)": -16.2, "CCSD(T)": -15.0}, "spread_across_methods_in_powers_of_ten": 2.9, "in_ωB97M-V": {"set_by": "the saddle", "ΔH_kJ_per_mol": 263, "log10_of_the_prefactor_of_exp(−ΔH/RT)_per_s": 13.4}}, "300 °C": {"log10_of_the_rate_per_s": {"ωB97M-V": -10.5, "PBE0-D3(BJ)": -9.3, "r²SCAN-D4": -8.6, "ωB97M(2)": -11.0, "CCSD(T)": -10.0}, "spread_across_methods_in_powers_of_ten": 2.4, "in_ωB97M-V": {"set_by": "the saddle", "ΔH_kJ_per_mol": 263, "log10_of_the_prefactor_of_exp(−ΔH/RT)_per_s": 13.4}}, "400 °C": {"log10_of_the_rate_per_s": {"ωB97M-V": -6.9, "PBE0-D3(BJ)": -5.8, "r²SCAN-D4": -5.3, "ωB97M(2)": -7.3, "CCSD(T)": -6.4}, "spread_across_methods_in_powers_of_ten": 2.0, "in_ωB97M-V": {"set_by": "the saddle", "ΔH_kJ_per_mol": 262, "log10_of_the_prefactor_of_exp(−ΔH/RT)_per_s": 13.4}}}, "species": [{"species": "GaH2(NH2)", "name": "amidodihydridogallium", "formula": "H4GaN", "spin": "singlet", "starts_relaxed": {"by the learned potential": 24, "by DFT, until clearly higher": 3}, "in_PBE0-D3(BJ)": {"bonds_to_the_centre": [{"ligand": "H", "count": 2, "distances_Å": {"Ga–H": 1.545}, "bond_order": 0.94, "relaxed_force_constant_N_per_m": 235, "ligand's_intrinsic_charge_e": -0.16}, {"ligand": "NH2", "count": 1, "distances_Å": {"Ga–N": 1.804}, "bond_order": 1.12, "relaxed_force_constant_N_per_m": 385, "ligand's_intrinsic_charge_e": -0.31}], "angles_degrees": {"H–Ga–H": [127], "H–Ga–N": [117]}, "centre's_charge_e": {"intrinsic": 0.64, "Bader": 1.32}, "dipole_moment_D": 0.82, "highest_filled_level_eV": -7.45, "orbital_gap_eV": 6.63, "zero_point_energy_kJ_per_mol": 102.2, "entropy_at_298_K_J_per_mol_K": 264, "strongest_harmonic_infrared_bands_[cm⁻¹,km/mol]": [[304, 198], [623, 48], [694, 152], [772, 86], [2015, 294]], "atoms_Å": "Ga 0.000 0.000 0.000; H 0.080 -1.301 -0.830; H 1.064 1.118 0.080; N -1.495 0.239 0.981; H -1.666 1.041 1.562; H -2.258 -0.414 1.014"}}, {"species": "GaH", "name": "gallium monohydride", "formula": "HGa", "spin": "singlet", "spins_tried": ["singlet", "triplet"], "starts_relaxed": {"by the learned potential": 14, "by DFT, until clearly higher": 2}, "in_PBE0-D3(BJ)": {"bonds_to_the_centre": [{"ligand": "H", "count": 1, "distances_Å": {"Ga–H": 1.674}, "bond_order": 0.96, "relaxed_force_constant_N_per_m": 145, "ligand's_intrinsic_charge_e": -0.2}], "centre's_charge_e": {"intrinsic": 0.2, "Bader": 0.51}, "dipole_moment_D": 0.47, "highest_filled_level_eV": -5.97, "orbital_gap_eV": 4.27, "zero_point_energy_kJ_per_mol": 9.4, "entropy_at_298_K_J_per_mol_K": 200, "strongest_harmonic_infrared_bands_[cm⁻¹,km/mol]": [[1572, 852]], "atoms_Å": "Ga 0.000 0.000 0.000; H -1.279 0.527 0.943"}}, {"species": "NH3", "name": "ammonia", "formula": "H3N", "smiles": "N", "spin": "singlet"}], "run_times": ["search over shapes, conformers and spins, with the learned potential OrbMol-v2, 3 runs (2 to 6 atoms): 11 to 20 s each on 4 vCPUs (AMD EPYC, Intel Xeon).", "PBE0-D3(BJ) relaxations and vibrations, in the DFT code, 3 runs (2 to 6 atoms): 7 to 83 s each on 4 vCPUs (AMD EPYC).", "single points in four functionals, with PBE0's charges and bond orders, in the DFT code, 4 runs (2 to 6 atoms): 15 to 39 s each on 4 vCPUs (AMD EPYC).", "CCSD(T) in a triple-zeta basis, and MP2 in a quadruple-zeta one, in the DFT code, 2 runs (6 atoms): 10 s each on 8 vCPUs (AMD EPYC).", "CCSD(T) in a triple-zeta basis, and MP2 in a quadruple-zeta one, in the DFT code, 2 runs (2 to 4 atoms): 3 to 5 s each on 4 vCPUs (AMD EPYC).", "search for the saddle point, with the learned potential OrbMol-v2 (6 atoms): 82 s on 4 vCPUs (AMD EPYC).", "PBE0-D3(BJ) saddle search and vibrations, in the DFT code (6 atoms): 78 s on 4 vCPUs (AMD EPYC)."]}